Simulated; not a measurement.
{"formula": "Hf2V4Ga3N3", "space_group": "C2/c", "property": "magnetic ground state among collinear orders", "method": {"name": "r²SCAN", "program": "dft", "known_error": "On metals of V to Ni other than oxides and halides in our tests, it told rightly whether a magnet has a net moment or is an antiferromagnet in 82 of 96, made strong magnets' net moments 14% too large on average, and gave moments to 13 of 22 that have no magnetic order. Its competing phases and elements may have used any of our builds. Put on one zero, their energies agreed within 0.13 meV per atom in nine of ten, but about one magnetic run in fifty ended in another state."}, "notes": ["The moments are spins alone, and a site's is that within a sphere whose radius is about 0.4 of its atom's shortest bond.", "A label such as V1 counts that element's sites, in the structure's order.", "The values with spin–orbit coupling rest on a further run, with no atom moved and the spins started along c. All the others leave it out.", "Plain r²SCAN's moments in the antiferromagnetic metals that we tested were about right where the measured ones are large, but 1 to 2 μB too high where those are about 2 μB or less. Plain r²SCAN also gives moments, small or large, to many metals that have no magnetic order."], "caution": "Some of these results are doubtful; see the notes after them.", "structure": {"cell": {"a": 9.081, "b": 5.259, "c": 13.169, "beta": 103.22}, "sites": [["Hf", "8f", 0.0465, 0.0825, 0.8915], ["V", "8f", 0.11, 0.4196, 0.0774], ["V", "8f", 0.2225, 0.4166, 0.4226], ["Ga", "4e", 0, 0.4706, 0.25], ["Ga", "8f", 0.2233, 0.1406, 0.2501], ["N", "4c", 0.25, 0.25, 0], ["N", "8f", 0.0799, 0.2399, 0.4998]], "relaxed_in": "r²SCAN", "starting_structure": "a calculated one from the Open Quantum Materials Database"}, "values": {"magnetic_order": "antiferromagnetic", "kind_of_order_is_decided_in_this_method": true, "net_moment_μB_per_formula_unit": 0.0, "site_moments_μB": {"Hf": [0.03, -0.03], "V1": [1.0, -1.0], "V2": [1.01, -1.01], "Ga1": [0.04, -0.04], "Ga2": [0.04, -0.04]}, "with_spin_orbit": {"sizes_of_spin_moments_μB": {"V": 0.99}}, "without_it_on_the_same_k_points": {"sizes_of_spin_moments_μB": {"V": 0.99}}, "list_of_orders": [{"order": "the ground state's order (spins opposed in all of the V1–V2 pairs at 2.63 Å, all of the V1–V1 pairs at 2.65 Å, all at 4.02 Å, all of the V2–V2 pairs at 4.03 Å, all of the V1–V2 pairs at 4.05 Å and none at 4.42 Å)", "energy_meV_per_magnetic_atom": -64}, {"order": "spins opposed in all of the V1–V2 pairs at 2.63 Å, all of the V1–V1 pairs at 2.65 Å, all at 4.02 Å, all of the V2–V2 pairs at 4.03 Å, all of the V1–V2 pairs at 4.05 Å and all at 4.42 Å", "energy_meV_per_magnetic_atom": -46}, {"order": "spins opposed in all of the V1–V2 pairs at 2.63 Å, none of the V1–V1 pairs at 2.65 Å, all at 4.02 Å, all of the V2–V2 pairs at 4.03 Å, none of the V1–V2 pairs at 4.05 Å and none at 4.42 Å (0.7 μB on V)", "energy_meV_per_magnetic_atom": -25}, {"order": "no moments", "energy_meV_per_magnetic_atom": 0}]}, "ground_state": {"method": "r²SCAN", "program": "dft", "energy_above_hull_meV_per_atom": 0}, "notes_on_the_results": {"notes": ["By their coarse meshes of k-points, the list's energies can be several meV off.", "Spins are opposed in all of the V1–V2 pairs at 2.63 Å and in all of the V1–V1 pairs at 2.65 Å. The spins form (001) layers 2.0 to 4.4 Å apart, two up and two down. The pairs that N bridges at over 140° are V–N–V at 4.03 Å (180°) and 4.05 Å (176°), all opposed. Only some starts reach its moments, and DFT often gives such a metal moments that the real one lacks, so this one's may not be real.", "This is the lowest state found from 66 collinear starts. The list's distances and energies, per V, are from rougher runs with fewer k-points, on one structure close to the final one. With the two compared states relaxed and with the full k-points, this state lies 40 meV per V below the state without moments."]}}